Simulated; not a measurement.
{"formula": "LaZrO2N", "space_group": "Pnma", "property": "relaxed structure and formation energy", "method": {"name": "r²SCAN", "program": "dft", "known_error": "On oxides and halides in our tests, it missed measured formation enthalpies by 0.07 eV per atom and volumes by 1% on average. Its competing phases and elements may have used any of our builds. Put on one zero, their energies agreed within 0.13 meV per atom in nine of ten, but about one magnetic run in fifty ended in another state."}, "notes": ["The hull is built from a list of measured and predicted phases of these elements, in the same method. Most of those were relaxed by a learned potential and then loosely by DFT, which in a few left the potential's cell as it was.", "In our tests the cohesive energies of 22 transition metals missed by 0.4 eV per atom on average, and a compound carries its elements' errors in proportion.", "Our list of phases has no other structure of this formula, so none was compared.", "The relaxed crystal is itself among the listed phases, one from the Materials Project.", "The gap in r²SCAN is typically 20 to 30% too narrow, by our tests."], "values": {"formation_energy_eV_per_atom": -3.045, "energy_above_hull_meV_per_atom": 19, "cohesive_energy_eV_per_atom": 7.06, "band_gap_eV": 2.06, "gap_is_direct": true, "least_direct_gap_eV": 2.06, "density_g_per_cm3": 6.51, "volume_Å3_per_atom": 14.08, "magnetic_order": "none", "dimensions_of_bonding": 3, "is_polar": false, "nearest_neighbours_Å": {"Zr–O": 2.12, "Zr–N": 2.17, "La–N": 2.41}, "neighbours": {"La": "3 N (1 at 2.41, 1 at 2.58 and 1 at 3.24 Å) and 6 O (2 at 2.49, 2 at 2.74 and 2 at 3.11 Å) [1 more N at 3.37 Å]", "Zr": "4 O (2 at 2.12 and 2 at 2.13 Å) and 2 N at 2.17 Å [ZrO₄N₂ octahedron]", "O": "2 Zr at 2.12 and 2.13 Å (146° apart) and 3 La (1 at 2.49, 1 at 2.74 and 1 at 3.11 Å)", "N": "2 Zr at 2.17 Å (156° apart) and 3 La (1 at 2.41, 1 at 2.58 and 1 at 3.24 Å)"}, "shortest_distances_of_other_pairs_Å": {"La–Zr": 3.44, "La–La": 3.98}, "lowest_mixture_of_other_formulas": [{"formula": "La2Zr2O7", "space_group": "Fd-3m", "share_of_atoms": 0.405, "formation_energy_eV_per_atom": -3.801, "structure_is_from": "the Materials Project"}, {"formula": "LaZr4N6", "space_group": "Cmcm", "share_of_atoms": 0.347, "formation_energy_eV_per_atom": -1.876, "structure_is_from": "Alexandria"}, {"formula": "La2O3", "space_group": "P-3m1", "share_of_atoms": 0.237, "formation_energy_eV_per_atom": -3.683, "structure_is_from": "the Materials Project"}, {"formula": "N2", "space_group": "Pa-3", "share_of_atoms": 0.011, "formation_energy_eV_per_atom": -0.016, "structure_is_from": "the Materials Project"}], "energy_above_that_mixture_meV_per_atom": 19}, "measured": ["Measured: band gap 2.8 eV."], "structure": {"cell": {"a": 5.777, "b": 8.49, "c": 5.742}, "sites": [["La", "4c", 0.0314, 0.25, 0.4888], ["Zr", "4a", 0, 0, 0], ["O", "8d", 0.1828, 0.5325, 0.3174], ["N", "4c", 0.4743, 0.25, 0.4267]], "relaxed_in": "r²SCAN", "before_relaxation": {"source": "a calculated one from the Materials Project", "space_group": "Pnma", "cell": {"a": 5.883, "b": 8.426, "c": 5.802}, "sites": [["La", "4c", 0.0404, 0.25, 0.4926], ["Zr", "4a", 0, 0, 0], ["O", "8d", 0.1915, 0.545, 0.3085], ["N", "4c", 0.4662, 0.25, 0.4073]]}}, "notes_on_the_results": {"notes": ["DFT reaches this structure both by itself and after a learned potential has taken the relaxation's first steps. No distortion of lower symmetry was looked for, except any that an order of spins or orbitals brings, so the crystal may be unstable against one.", "Through its 6 O and 3 N, La shares faces with 2 Zr, edges with 6 La and 6 Zr, and corners with 6 La. Through its 4 O and 2 N, Zr shares faces with 2 La, edges with 6 La, and corners with 6 Zr (Zr–O/N–Zr 146 to 156°).", "The formation energy is relative to double hcp La, ω-Zr (lower in r²SCAN than its usual form), O₂ molecules and N₂ molecules.", "No moments survive from a start with parallel spins.", "The band gap is direct, at Γ. The valence bands are as high at the zone-boundary point k = (0.5, 0, 0.5), to within 0.01 eV. Here k is in the reciprocal axes of the conventional cell."]}, "run_times": {"relaxation_and_ground_state": ["The learned potential PET-MAD, first guess at the structure, which DFT may not use (20 atoms): 13 s on 4 vCPUs (Intel Xeon).", "r²SCAN single point, 3 runs (20 atoms): from 18 s (36 k-points, spin-polarised) to 24 s (150 k-points) on 4 vCPUs (AMD EPYC), summing to 61 s.", "r²SCAN relaxation, 2 runs (20 atoms): 21 s (24 k-points, 5 steps) and 23 s (36 k-points, 6 steps) on 4 vCPUs (AMD EPYC).", "r²SCAN single point with band energies (20 atoms, 36 k-points, bands at 72 k-points): 12 s on 16 vCPUs (AMD EPYC).", "r²SCAN single point with band energies (20 atoms, 36 k-points, bands at 19 k-points): 17 s on 4 vCPUs (AMD EPYC).", "Together these used 12 vCPU-minutes."]}}